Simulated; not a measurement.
{"what": "The least recoil energy that knocks Ni off a surface, as in sputtering and in the ion step of plasma atomic layer etching", "surface": "bare NiSi(010), in the setting Pnma, whose b is the shortest axis", "kick": "It's given to the Ni atom, 25° from the outward normal, towards one azimuth that was drawn at random from those with no atom straight ahead.", "series": "Other records change the material, its ending, the modifier, its coverage, the kicked atoms or the angle.", "method": "Born–Oppenheimer molecular dynamics in plane-wave PAW DFT, with r²SCAN in VASP, a cutoff of 400 eV and no dipole correction. It has a shifted 2×2 mesh, Gaussian smearing of 0.2 eV, whose free energy it follows, and the PAW files Ni and Si.", "search": "The kicked atoms are given one common velocity, and the rest start still, at 0 K. Velocity Verlet moves them on VASP's forces, with no thermostat and a time step that keeps each move under about 0.1 Å. As bonds stretch, the electrons are solved again from spin-polarised starts, and a lower state is taken. A trial near the threshold then goes back to about where that state became the lower. The energy that it still gains is added to the outward motion of the kicked atoms and their ligands. A trial ends once the leading atom has turned back, or has come clear, with whatever it carries, by 2.5 Å more than the covalent radii's sum and at least 4 Å, or by 0.8 Å less once it's over the whole slab and pulled by under 0.2 eV/Å. One that does neither in 1.6 ps or 700 steps, or that nears the slab's next image, counts as not leaving. One that is clear counts as leaving if it has energy to spare. That is its kinetic energy along the normal, less the binding that remains and the numerical drift of the total energy, of which a hot molecule, or one with atoms that weren't kicked, is charged only its rise's share. The binding comes from the slab and the fragment calculated apart, each neutral and as it stands. Kicks are tried until one that takes it off and one that doesn't lie within 6%. That assumes that a stronger kick never does less, which can fail where the atom runs into others or can take them with it. Where that seemed likely, a weaker kick was tried too.", "limits": "This is one site and one direction, and counts only the first flight. What leaves is taken to be neutral, and the electrons stay in their lowest state that was found. Their total spin is free to change, which a real flight may be too quick for, and would then cost more. There are no vibrations, which would spread the threshold, and no spin–orbit coupling, which would lower it for a heavy open-shell atom. It isn't the ion energy at which sputtering begins, since an ion passes on only part of its energy, and that has to be turned outwards.", "check_against_measurements": "Three thresholds in r²SCAN were checked against electron-beam damage. A threshold's largest part is the energy to free an atom, which was checked by 24 elements' cohesive energies, without zero-point or spin–orbit terms. In r²SCAN those are a mean of 0.36 eV (6%) off, and the differences between elements 0.51 eV (25%), of which 94% have the right sign. The three thresholds meet the marks that were set beforehand, and those differences miss theirs, of 20%. Neither check has a surface of this sort, so it's unchecked.", "slab": "Ni₄₀Si₄₀, over 113 Å². The slab was cut from the bulk crystal, with 5 atomic layers. The lowest 2 are held at the bulk's places. This five-layer slab takes a (1×2) distortion of up to 0.5 Å, which is calculated and not a measured one, and an adsorbate can change it. A search found a rearranged form of the unmodified surface that r²SCAN+rVV10 puts 0.12 eV a cell lower, which wasn't used. Its lattice is r²SCAN+rVV10's, from our DFT code. Its free atoms were relaxed in r²SCAN in VASP, to a largest force of 0.03 eV/Å.", "threshold_in_r²SCAN": {"eV": 7.6, "between_eV": [7.398, 7.805], "found": "as the middle of those two kicks, to within 2.7%", "the_Ni_leaves_just_above_it_as": "Ni", "ratio_to_the_frozen_removal_energy": 1.28, "note": "After a kick of 7.398 eV, Ni turns back, with any bonds to the slab stretched far or broken. It then still has 0.8 eV of sideways motion, and wasn't followed further, so it might bounce off, and a kick under this threshold remove it in the end."}, "the_kicked_atoms": {"about": "In r²SCAN, before the kick. Bonds are judged by distance, up to 1.25 times the covalent radii's sum, but none is counted between a compound's cations, and only one for an H on a non-metal. Bader's charges scatter by about 0.1 e between like atoms.", "kicked_mass_Da": 58.7, "depth_of_the_Ni_under_the_highest_atom_Å": 0.03, "bonds_to_the_rest_Å": {"Ni–Ni": [2.62, 2.7, 2.85], "Ni–Si": [2.19, 2.22, 2.24, 2.33]}, "Bader_charges_e": {"the_kicked_Ni": -0.57, "mean_of_the_atoms_that_hold_it": {"Ni": -0.35, "Si": 0.49}}}, "frozen_removal_energy": {"about": "The energy to take the kicked atoms far away with every atom frozen, theirs and the slab's, as single points on the r²SCAN structure. The slab and the free atoms are each neutral, and each the lowest that a few starting spins led to. The other methods start from r²SCAN's electronic states, and only rVV10 has long-range dispersion. Nothing relaxes, so it's more than a desorption energy.", "eV": {"r²SCAN": 5.96, "r²SCAN+rVV10": 6.17, "PBEsol": 6.79, "RPBE": 5.33}, "the_methods": "agree that it costs energy", "spread_eV": 1.46, "spread_%_of_r²SCAN's": 24.5, "moments_in_r²SCAN_μB": {"free Ni": 2, "the slab that is left": 0.0}}, "trials_in_r²SCAN": [{"kick_eV": 7.398, "outcome": "the Ni turned back, while still moving fast sideways", "after_fs": 237, "steps_calculated": 73, "highest_rise_Å": 3.62, "gained_by_changes_of_spin_state_eV": 0.03, "drift_of_the_total_energy_%_of_the_kick": -0.8}, {"kick_eV": 7.805, "outcome": "Ni leaves", "after_fs": 222, "steps_calculated": 71, "highest_rise_Å": 4.42, "kinetic_energy_along_the_normal_eV": 0.13, "binding_that_remains_eV": 0.18, "spare_eV": 0.04, "drift_of_the_total_energy_%_of_the_kick": -1.2}, {"kick_eV": 8.234, "outcome": "Ni leaves", "after_fs": 187, "steps_calculated": 65, "highest_rise_Å": 4.58, "kinetic_energy_along_the_normal_eV": 0.51, "binding_that_remains_eV": 0.15, "spare_eV": 0.42, "drift_of_the_total_energy_%_of_the_kick": -0.8}, {"kick_eV": 9.531, "outcome": "Ni leaves", "after_fs": 139, "steps_calculated": 61, "highest_rise_Å": 4.63, "kinetic_energy_along_the_normal_eV": 1.71, "binding_that_remains_eV": 0.14, "spare_eV": 1.65, "drift_of_the_total_energy_%_of_the_kick": -0.8}], "the_slowest_flight_that_left": {"about": "In r²SCAN, after the kick of 7.805 eV. The rise, the kinetic energy and the pull are along the normal, for the centre of mass of the kicked atoms with any ligands that hung on them, less any that have broken away. Their moment is that within the PAW spheres, which hold only part of it.", "columns": ["fs", "rise_Å", "kinetic_energy_eV", "the_cell's_potential_energy_eV", "pull_back_eV_per_Å", "moment_μB"], "rows": [[12.11, 0.54, 5.65, 0.94, 2.2, 0.0], [24.05, 1.03, 4.48, 2.21, 2.46, 0.0], [37.46, 1.52, 3.53, 3.09, 1.79, 1.05], [55.12, 2.07, 2.53, 4.0, 1.8, 1.12], [72.42, 2.53, 1.74, 4.79, 1.58, 1.28], [95.78, 3.02, 1.06, 5.46, 1.16, 1.51], [126.55, 3.52, 0.58, 5.84, 0.76, 1.59], [170.28, 4.01, 0.27, 6.01, 0.44, 1.59]], "hardest_pull_eV_per_Å": 2.5, "at_a_rise_of_Å": 0.87, "as_Ni_comes_clear": {"angle_from_the_normal_deg": 68, "kinetic_energy_of_its_sideways_motion_eV": 0.84, "kinetic_energy_of_the_slab_eV": 0.65, "largest_move_of_an_atom_of_the_slab_Å": 2.52}}, "least_energy_of_a_particle_that_could_give_the_kick": {"about": "By the kinematics of one elastic head-on collision, from the r²SCAN threshold. They hold only for one direct hit from behind the atom, as by an electron that has crossed a thin foil, and aren't thresholds for a plasma's ions.", "an_ion_eV": {"He": 31.8, "Ne": 9.98, "Ar": 7.89, "Kr": 7.85, "Xe": 8.9}, "an_electron_keV": 174.0}, "tests_of_the_method": {"The frozen removal energy in r²SCAN on a shifted 3×3 mesh": {"eV": 5.95, "difference_eV": 0.0, "difference_%": 0.0}}, "structure": {"about": "In Å, with atoms counted from 0.", "cell": [[10.179, 0.0, 0.0], [0.0, 11.095, 0.0], [0.0, 0.0, 20.6]], "symbols": ["Ni", "Ni", "Ni", "Ni", "Ni", "Ni", "Ni", "Ni", "Si", "Si", "Si", "Si", "Si", "Si", "Si", "Si", "Ni", "Ni", "Ni", "Ni", "Ni", "Ni", "Ni", "Ni", "Si", "Si", "Si", "Si", "Si", "Si", "Si", "Si", "Ni", "Ni", "Ni", "Ni", "Ni", "Ni", "Ni", "Ni", "Si", "Si", "Si", "Si", "Si", "Si", "Si", "Si", "Ni", "Ni", "Ni", "Ni", "Ni", "Ni", "Ni", "Ni", "Si", "Si", "Si", "Si", "Si", "Si", "Si", "Si", "Ni", "Ni", "Ni", "Ni", "Ni", "Ni", "Ni", "Ni", "Si", "Si", "Si", "Si", "Si", "Si", "Si", "Si"], "positions": [[2.504, 4.502, 2.0], [2.504, 10.049, 2.0], [7.593, 4.502, 2.0], [7.593, 10.049, 2.0], [5.048, 3.819, 2.0], [5.048, 9.367, 2.0], [10.138, 3.819, 2.0], [10.138, 9.367, 2.0], [1.636, 2.305, 2.0], [1.636, 7.853, 2.0], [6.726, 2.305, 2.0], [6.726, 7.853, 2.0], [4.181, 0.468, 2.0], [4.181, 6.016, 2.0], [9.271, 0.468, 2.0], [9.271, 6.016, 2.0], [0.041, 1.728, 3.674], [0.041, 7.276, 3.674], [5.131, 1.728, 3.674], [5.131, 7.276, 3.674], [2.586, 1.046, 3.674], [2.586, 6.593, 3.674], [7.676, 1.046, 3.674], [7.676, 6.593, 3.674], [0.908, 5.079, 3.674], [0.908, 10.626, 3.674], [5.998, 5.079, 3.674], [5.998, 10.626, 3.674], [3.453, 3.242, 3.674], [3.453, 8.79, 3.674], [8.543, 3.242, 3.674], [8.543, 8.79, 3.674], [2.476, 4.4, 5.366], [2.483, 10.138, 5.38], [7.565, 4.4, 5.366], [7.573, 10.137, 5.38], [5.029, 3.727, 5.382], [5.017, 9.462, 5.362], [10.119, 3.728, 5.381], [10.106, 9.462, 5.362], [1.62, 2.203, 5.431], [1.636, 8.007, 5.211], [6.709, 2.203, 5.431], [6.726, 8.006, 5.212], [4.163, 0.568, 5.43], [4.181, 5.86, 5.215], [9.253, 0.568, 5.43], [9.27, 5.86, 5.215], [10.171, 1.669, 7.26], [0.044, 7.255, 6.663], [5.082, 1.669, 7.261], [5.134, 7.255, 6.663], [2.538, 1.095, 7.261], [2.587, 6.611, 6.665], [7.628, 1.095, 7.26], [7.677, 6.611, 6.665], [0.89, 5.15, 6.938], [0.929, 10.546, 7.183], [5.979, 5.15, 6.939], [6.017, 10.545, 7.183], [3.481, 3.321, 7.189], [3.433, 8.715, 6.937], [8.57, 3.32, 7.188], [8.522, 8.715, 6.936], [2.465, 4.947, 8.566], [2.419, 9.685, 8.623], [7.555, 4.946, 8.565], [7.508, 9.684, 8.623], [4.971, 4.183, 8.631], [5.005, 8.918, 8.564], [10.06, 4.183, 8.631], [10.095, 8.919, 8.563], [1.585, 2.761, 8.646], [1.73, 7.455, 8.623], [6.674, 2.761, 8.645], [6.82, 7.454, 8.623], [4.128, 0.008, 8.652], [4.278, 6.412, 8.623], [9.217, 0.008, 8.651], [9.368, 6.411, 8.622]], "held_atoms": [0, 1, 2, 3, 4, 5, 6, 7, 8, 9, 10, 11, 12, 13, 14, 15, 16, 17, 18, 19, 20, 21, 22, 23, 24, 25, 26, 27, 28, 29, 30, 31], "kicked_atoms": [65], "direction_of_the_kick": [-0.413, 0.091, 0.906], "moves_of_over_0.2_Å_by_the_end_of_the_trial_at_7.805_eV": {"Ni 49": [0.01, 0.02, 0.22], "Ni 50": [0.09, 0.15, -0.23], "Si 59": [-0.27, 0.11, 0.12], "Ni 65": [-3.72, 0.15, 4.42], "Ni 67": [-0.17, 0.18, -0.01], "Ni 69": [-0.18, -0.16, 0.11], "Si 73": [-0.04, -0.31, 0.02], "Si 76": [-1.88, -1.65, 0.31]}}, "run_times": ["r²SCAN relaxation in VASP (80 atoms): 1,479 s on 32 vCPUs (Intel Xeon).", "single point in VASP (r²SCAN), 7 runs (79 to 80 atoms): 190 to 902 s each on 32 vCPUs (AMD EPYC, Intel Xeon).", "single points of a free atom or molecule in VASP, in several spin states (r²SCAN) (1 atoms): 456 s on 16 vCPUs (AMD EPYC).", "a leg of a r²SCAN trajectory in VASP, 19 runs (80 atoms): 4,426 to 10,533 s each on 32 vCPUs (AMD EPYC, Intel Xeon).", "single points in VASP (r²SCAN, r²SCAN+rVV10, PBEsol, RPBE), 2 runs (79 to 80 atoms): 389 to 424 s each on 32 vCPUs (AMD EPYC, Intel Xeon).", "single points of a free atom or molecule in VASP, in several spin states (r²SCAN, r²SCAN+rVV10, PBEsol, RPBE) (1 atoms): 834 s on 16 vCPUs (AMD EPYC).", "r²SCAN single point in VASP, with Bader's charges by critic2 (80 atoms): 223 s on 32 vCPUs (Intel Xeon)."]}